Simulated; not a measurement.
{"formula": "CuGa2AsSe2", "space_group": "I-4m2", "property": "point defect", "of": {"defect": "Mg on Cu's site"}, "method": {"name": "HSE06 supercell at one k-point, with the atoms held where r²SCAN left them after a search in PBEsol, and corrected for its size", "program": "VASP 6.6.1, with our DFT code for the band gap and the permittivities, and pydefect 0.10.1 for the correction", "known_error": "Twenty donors' levels were 0.13 eV from measured ones on average, but the eight deeper than 0.1 eV were 0.3 off and the worst 1.2."}, "notes": ["A shallow level's depth isn't the hybrid's own, since the model takes its mass and permittivity from the study in r²SCAN.", "The remaining notes are on the crystal's structure and ground state.", "r²SCAN puts Cu's and Ag's filled d levels too high, so such a compound's gap is typically 0.6 to 1.1 eV too narrow, and can close."], "caution": "Some of these results are doubtful; see the notes after them.", "values": {"host_band_gap_eV": 0.89, "stable_charges": [1, 0], "transition_levels": [{"charges": "+1/0", "above_valence_band_eV": 0.89, "below_conduction_band_eV": 0.0, "kind": "shallow donor"}]}, "structure": {"cell": {"a": 3.963, "c": 16.921}, "sites": [["Cu", "2a", 0, 0, 0], ["Ga", "4e", 0, 0, 0.3337], ["As", "2c", 0, 0.5, 0.25], ["Se", "4f", 0, 0.5, 0.5803]], "relaxed_in": "r²SCAN", "starting_structure": "a calculated one, made by putting other elements into a structure from the Materials Project or the Crystallography Open Database and relaxing it with the learned potential PET-OMat"}, "ground_state": {"method": "r²SCAN", "program": "our DFT code", "energy_above_hull_meV_per_atom": 12, "magnetic_order": "none"}, "notes_on_the_results": {"notes": ["Charges from +1 to −1 were calculated, in a supercell of 54 atoms whose images lie 11.9 Å apart. There, at one mean-value k-point, away from Γ, VASP relaxed seven defect structures with PBEsol, and then, with r²SCAN, the best at each charge that the defect held. A relaxation stops, often at its first step in the second functional, once it is predicted to gain under 4 meV more in the first or 8 meV in the second, and that gain is counted. One that runs out of steps may have up to 50 meV left. The size correction (after Kumagai and Oba) uses a static permittivity of 11.2 to 12.2 by axis, from our DFT code's perturbation theory with r²SCAN. That functional gives this crystal a direct gap of only 0.19 eV, so the permittivity is a rough one, from a coarse k-mesh that avoids the points of high symmetry.", "VASP then ran HSE06 on two of the defect's structures and on the perfect cell, with the atoms held. Those are the states that were stable in r²SCAN or might become so, and the hybrid hasn't tested any other charge. The valence-band top is the perfect cell's highest level, moved by r²SCAN's step from its k-point to the true top, and the gap of 0.9 eV is HSE06's by our DFT code.", "As the Fermi level rises through the gap, the defect's charge goes from +1 to 0. (+1/0) is shallow: no deeper state of its electron was found, and a hydrogen-like model with a calculated band mass of 0.086 free-electron masses binds it by under 0.01 eV. No negative state was found to be stable in the gap.", "Counting from the valence-band top, the study from r²SCAN's energies, in the same gap, has (+1/0) shallow, under 0.01 eV from the conduction-band bottom by a hydrogen-like model.", "At a charge of +1, it has 4 Se at 2.52 Å, where Cu had 4 Se at 2.40 Å.", "In HSE06 some of the charge is in a band at a charge of 0, so that state is left out.", "At a charge of −1 the extra electrons spread widely from each of the search's usual starting structures that settled in PBEsol, whose conduction band lies too low. So three distorted starting structures were relaxed again at a k-point where that band lies 0.61 eV higher. None gave a settled structure with those electrons localised in the gap. A DX centre isn't ruled out.", "These further numbers aren't settled. A state at a charge of 0 isn't counted, since some of the charge is in a band. If it is counted, then by HSE06's own states, at +1 and 0, (+1/0) lies 0.85 eV inside the conduction band. The energy of so spread an electron depends on the cell. At its one k-point, the perfect crystal's lowest empty level lies 1.16 eV above the conduction-band bottom, and the electron gains up to 0.11 eV by exchange with itself.", "With so narrow a gap in r²SCAN the bands are far from parabolic, so the band mass is rough, and so is a shallow level's depth. Only the nearest neighbours are listed, so longer bonds may be left out."]}, "run_times": {"this_property": ["Our DFT code, r²SCAN single point (6 atoms, 64 k-points): 6 s on 4 vCPUs (AMD EPYC).", "Our DFT code, HSE06 single point with band energies, 2 runs (6 atoms, 147 k-points): 45 s (bands at 1 k-point) and 72 s (bands at 3 k-points) on 16 vCPUs (AMD EPYC).", "Our DFT code, HSE06 single point (6 atoms, 147 k-points): 40 s on 16 vCPUs (AMD EPYC).", "Our DFT code, r²SCAN single point with band energies (6 atoms, 144 k-points, bands at 4 k-points): 8 s on 4 vCPUs (AMD EPYC).", "Our DFT code, r²SCAN DFPT permittivity and Born charges with their ground state (6 atoms, 64 k-points): 4.4 min on 4 vCPUs (AMD EPYC).", "Our DFT code, r²SCAN DFPT Γ-point phonons with their ground state (6 atoms, 64 k-points): 14 min on 4 vCPUs (AMD EPYC).", "pydefect, finite-size charge corrections, 8 runs: 2 to 3 s each on 4 vCPUs, summing to 17 s.", "Its runs, timed or not, include those on the perfect crystal, and the semilocal search for the defect's structures."]}}